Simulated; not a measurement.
{"formula": "C4H6N2O6", "space_group": "P-1", "property": "orbital make-up of the electronic states", "method": {"name": "r²SCAN+rVV10, with Löwdin's projections of the states", "program": "our DFT code", "known_error": "In our tests on 61 crystals, our DFT code and VASP agreed within 0.05 eV on a centre and 1 point on a share nine times in ten, but another choice of orbitals often changes a share by 10 to 60% of itself, and typically moves a centre by 0.1 eV, or by 0.3 for an early metal's d and 0.7 for a metal's p."}, "notes": ["Our DFT code projects the states on free atoms' orbitals, made orthogonal by Löwdin's method, and our own script averages over energy, so counts and shares are approximate.", "A shell's centre is the mean energy of the middle 80% of its filled states, over all its element's atoms, and its marks are the means around their 10% and 90% points. Its count includes its share of the bonds, so a formally empty shell has one too.", "Energies are from the valence-band top, and states are counted down to −12 eV. A shell may have gaps between its marks, so its centre is a mean and needn't be a level. Weight in a distant band can pull a mark far out, and the centre too.", "The shares of the highest filled and the lowest empty state are means over any states that are degenerate with them. Those within 0.3 eV can differ, since a flatter band nearby can outweigh that state.", "The rest of the states lies in shells that aren't named, such as most elements' outer s, or in no orbital, as between the atoms.", "The remaining notes are on the crystal's structure and ground state.", "In a crystal of molecules, the gap in r²SCAN+rVV10 was typically 35 to 45% narrower than by G₀W₀ in our tests."], "caution": "Some of these results are doubtful; see the notes after them.", "values": {"filled_shells": {"C 2p": {"electrons_per_atom": 1.9, "centre_eV": -6.71, "lower_mark_eV": -10.7, "upper_mark_eV": -3.0}, "H 1s": {"electrons_per_atom": 0.4, "centre_eV": -7.43, "lower_mark_eV": -10.0, "upper_mark_eV": -4.2}, "O 2p": {"electrons_per_atom": 4.7, "centre_eV": -3.48, "lower_mark_eV": -7.6, "upper_mark_eV": -1.0}, "N 2p": {"electrons_per_atom": 3.9, "centre_eV": -6.25, "lower_mark_eV": -11.4, "upper_mark_eV": -1.3}}, "shares_within_0.3_eV_of_the_valence_band_top_percent": {"O 2p": 74, "C 2p": 13, "N 2p": 7, "H 1s": 1, "the rest": 5}, "shares_within_0.3_eV_of_the_conduction_band_bottom_percent": {"C 2p": 56, "O 2p": 39, "H 1s": 1, "N 2p": 1, "the rest": 5}, "shares_of_the_highest_filled_state_percent": {"O 2p": 75, "C 2p": 13, "N 2p": 7, "H 1s": 1, "the rest": 4}, "shares_of_the_lowest_empty_state_percent": {"C 2p": 56, "O 2p": 38, "H 1s": 1, "the rest": 5}}, "structure": {"cell": {"a": 6.569, "b": 7.504, "c": 7.444, "alpha": 105.96, "beta": 93.54, "gamma": 115.82}, "sites": [["C", "2i", 0.1081, 0.3138, 0.0749], ["C", "2i", 0.1057, 0.7054, 0.6716], ["C", "2i", 0.1555, 0.1423, 0.3173], ["C", "2i", 0.2587, 0.2411, 0.1688], ["H", "2i", 0.0825, 0.8814, 0.5124], ["H", "2i", 0.1097, 0.5574, 0.8661], ["H", "2i", 0.392, 0.1583, 0.95], ["H", "2i", 0.3855, 0.8914, 0.2602], ["H", "2i", 0.4298, 0.6003, 0.6727], ["H", "2i", 0.4624, 0.7278, 0.2871], ["O", "2i", 0.1324, 0.3406, 0.9226], ["O", "2i", 0.2285, 0.0403, 0.3778], ["O", "2i", 0.2498, 0.6738, 0.5906], ["O", "2i", 0.2985, 0.0971, 0.0393], ["O", "2i", 0.4574, 0.433, 0.269], ["O", "2i", 0.4359, 0.7905, 0.1969], ["N", "2i", 0.009, 0.8145, 0.6115], ["N", "2i", 0.0363, 0.6378, 0.8204]], "relaxed_in": "r²SCAN+rVV10", "starting_structure": "a measured one from the Crystallography Open Database"}, "ground_state": {"method": "r²SCAN+rVV10", "program": "our DFT code", "energy_above_hull_meV_per_atom": 121, "magnetic_order": "none"}, "notes_on_the_results": {"notes": ["What a shell has below the lowest energy that is counted, as in the 2s bands of N, O and F, is left out, so its count can be short. That limit may run through a band here, so the marks and centres of C 2p, H 1s and N 2p may depend on it.", "The remaining notes are on the crystal's structure and ground state.", "Its volume ends 6% smaller than in the measured structure from which it began. The calculation leaves out thermal and zero-point expansion."]}, "run_times": {"this_property": ["Our DFT code, r²SCAN+rVV10 single point with density of states (36 atoms, 80 k-points, 720-point k-mesh for the density of states): 84 s on 16 vCPUs (AMD EPYC)."]}}